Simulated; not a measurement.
{"formula": "NbCl4F", "space_group": "P-1", "property": "spin–orbit splittings at the band edges", "method": {"name": "r²SCAN with spin–orbit coupling", "program": "dft", "known_error": "In our tests on 11 semiconductors with no atom heavier than tellurium, r²SCAN's split-off energies were typically 5% under the measured ones (in Carrier and Wei, arXiv:cond-mat/0403409), while its gaps are usually too narrow, and its spin splittings have had only one test against measurement (Sakano et al., arXiv:1205.3005)."}, "notes": ["The bands, and so the gap, were made self-consistent with spin–orbit coupling, with no atom moved.", "The crystal has an inversion, which with time reversal keeps every level twofold, so no band's spins are split.", "Coordinates of k are in the reciprocal axes of the conventional cell.", "The remaining notes are on the crystal's structure and ground state.", "In a crystal of molecules, the gap in r²SCAN+rVV10 was typically 35 to 45% narrower than by G₀W₀ in our tests."], "values": {"r²SCAN_gap_without_the_coupling_eV": 2.86, "r²SCAN_gap_with_the_coupling_eV": 2.85, "valence_top_at": "near k = (0.48, −0.06, 0.23)", "conduction_bottom_at": "zone-boundary point k = (0.5, 0, 0.5)", "valence_spin_splitting_meV": 0, "valence_spin_splitting_coefficient_α_eV_Å": 0, "conduction_spin_splitting_meV": 0, "conduction_spin_splitting_coefficient_α_eV_Å": 0}, "structure": {"cell": {"a": 8.148, "b": 8.935, "c": 9.76, "alpha": 76.66, "beta": 67.78, "gamma": 69.58}, "sites": [["Nb", "2i", 0.0242, 0.2914, 0.2749], ["Nb", "2i", 0.2441, 0.23, 0.8247], ["Cl", "2i", 0.0367, 0.807, 0.1392], ["Cl", "2i", 0.1105, 0.645, 0.4885], ["Cl", "2i", 0.1747, 0.0297, 0.3236], ["Cl", "2i", 0.2303, 0.7571, 0.7375], ["Cl", "2i", 0.2775, 0.383, 0.219], ["Cl", "2i", 0.3549, 0.2144, 0.576], ["Cl", "2i", 0.377, 0.9734, 0.9023], ["Cl", "2i", 0.4683, 0.3321, 0.826], ["F", "2i", 0.0997, 0.472, 0.7974], ["F", "2i", 0.1231, 0.2764, 0.0471]], "relaxed_in": "r²SCAN+rVV10", "starting_structure": "a measured one from the Crystallography Open Database"}, "ground_state": {"method": "r²SCAN+rVV10", "program": "dft", "energy_above_hull_meV_per_atom": 0, "magnetic_order": "none"}, "notes_on_the_results": {"notes": ["Without the coupling, neither edge is a threefold level that lies clear of the other bands, so no split-off energy is given.", "The remaining notes are on the crystal's structure and ground state.", "Its volume ends 5% smaller than in the measured structure from which it began. The calculation leaves out thermal and zero-point expansion."]}, "run_times": {"this_property": ["r²SCAN single point (24 atoms, 18 k-points): 31 s on 4 vCPUs (Intel Xeon).", "r²SCAN single point (24 atoms, 80 k-points): 42 s on 16 vCPUs (Intel Xeon).", "r²SCAN single point with band energies, 3 runs (24 atoms, 18 k-points): from 10 s (bands at 30 k-points) to 50 s (bands at 98 k-points) on 16 vCPUs (Intel Xeon), summing to 95 s.", "r²SCAN+SOC single point with band energies (24 atoms, 18 k-points, with a search for the band edges over many further k-points): 36 s on 16 vCPUs (Intel Xeon).", "Together these used 48 vCPU-minutes."]}}